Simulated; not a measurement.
{"formula": "TaSe2", "space_group": "C2/m", "property": "band gap", "method": {"name": "HSE06, without phonons or spin–orbit coupling, but for the values that name the coupling", "program": "dft", "known_error": "In our tests on 27 semiconductors to which it gave under 1 eV, HSE06 missed the measured gap by 0.2 eV on average."}, "notes": ["HSE06's band edges were sought on its k-mesh, at points where the ground state's bands lie at or near their edges, and where its own levels pointed to a narrower gap. So a place that symmetry doesn't fix is usually taken from those bands, and is only rough.", "The change that spin–orbit coupling makes to the gap is from HSE06 made self-consistent with it.", "Coordinates of k are in the reciprocal axes of the conventional cell."], "structure": {"cell": {"a": 12.292, "b": 3.403, "c": 6.768, "beta": 110.12}, "sites": [["Ta", "4i", 0.1224, 0, 0.0529], ["Se", "4i", 0.216, 0, 0.7544], ["Se", "4i", 0.4759, 0, 0.7588]], "relaxed_in": "r²SCAN+rVV10", "starting_structure": "a calculated one from the Alexandria database"}, "values": {"band_gap_eV": 0.57, "gap_type": "indirect", "valence_top_at": "near k = (0.96, 0.29, −0.46)", "conduction_bottom_at": "near k = (1, 0.43, −0.5)", "least_direct_gap_eV": 0.83, "least_direct_gap_at": "near k = (1, 0.33, −0.5)", "band_gap_with_spin_orbit_eV": 0.59, "least_direct_gap_with_spin_orbit_eV": 0.84}, "measured": ["Measured on Se2Ta (phase not stated): band gap 0 eV (a metal, no gap)."], "ground_state": {"method": "r²SCAN+rVV10", "program": "dft", "energy_above_hull_meV_per_atom": 56, "band_gap_eV": 0.27, "band_gap_with_spin_orbit_eV": 0.29, "magnetic_order": "none"}, "notes_on_the_results": {"notes": ["At their nearest, the two edges' k-points lie 0.26 Å⁻¹ apart.", "The remaining notes are on the crystal's structure and ground state.", "The crystal lies 56 meV per atom above another structure of this formula, a measured one (COD 2310532) in space group P6_3/mmc."]}, "run_times": {"this_property": ["HSE06 single point with band energies, 3 runs (6 atoms): from 15 s (36 k-points, bands at 3 k-points) to 24 s (108 k-points, bands at 7 k-points) on 16 vCPUs, summing to 60 s.", "HSE06 single point (6 atoms, 108 k-points): 9 s on 16 vCPUs (AMD EPYC).", "HSE06+SOC single point with band energies (6 atoms, 36 k-points, bands at 3 k-points): 62 s on 16 vCPUs (Intel Xeon).", "Together these used 35 vCPU-minutes."]}}